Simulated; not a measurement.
{"material": "amorphous Si₆₄Zr₂₀Ge₁₆ oxide", "family": "silicate glasses and oxynitrides", "design": {"base": "Si", "second": "Zr", "second_percent": 20, "third": "Ge", "third_percent": 16, "fourth": null, "fourth_percent": 0, "nitrogen": 0}, "nominal_atomic_percent": {"Ge": 5.33, "O": 66.67, "Si": 21.33, "Zr": 6.67}, "method": "One cell of this glass, which learned potentials quenched from the melt and DFT then relaxed. One cell's values scatter about the glass's. Springs kept the hot anions from pairing. So fast a quench leaves more disorder than a real glass has, and the composition may really crystallise or unmix. VASP then calculated the cells in r²SCAN+rVV10 at one k-point, without spin. A cell counts as relaxed if no force is over 0.15 eV/Å. A learned potential proposes how the ions follow a strain or a field, and directions in which it slides are pinned. That can leave one cell's modulus a fifth too high. The moduli are Voigt's averages, an upper bound. Neighbours are counted within 1.32 times the cation's usual distance to its three nearest anions, and their means are over the cations. The mean bond length averages each kind of bond's median. The formation energy is from the elements' crystals and molecules, whose runs had their own cutoff and k-meshes, with no correction. The electrons' responses are plain r²SCAN's. The spectrum is of independent electrons on a finer mesh, with the empty bands raised by HSE06's shift. Tauc's line is fitted where α is 30,000 to 200,000 per cm, and no gap is given where it ends well below the cells' lowest transitions. The index is at 633 nm, from ε∞ in a finite field, with that spectrum's dispersion.", "check_against_measurements": {"summary": "Against measurements on dense films and bulk glasses of oxides and oxynitrides, this method's mean error, and its root-mean-square error in a change, were: density 1% low and 5% (45 cases); Young's modulus 18% low and 21% (29 cases); index 1% high and 3% (34 cases); dielectric constant κ 3% low and 37% (76 cases); Tauc gap 13% low and 23% (31 cases, and 1 with no value). Over amorphous materials of all sorts, they were 1% high and 2% for 50 bond lengths, and 1% high and 13% for 53 coordination numbers. No formation energy or thermal conductivity was compared.", "properties": {"density": {"bar": "met", "least_change_taken_as_resolved": "12%"}, "Young's modulus": {"bar": "missed, with an error in a change of 21% (23% among films), against a bar of 11% and 64% for predicting no change", "least_change_taken_as_resolved": "26%"}, "refractive index": {"bar": "missed, with an error in a change of 4.1% among films, against a bar of 3.5% and 19% for predicting no change", "least_change_taken_as_resolved": "7%"}, "dielectric constant κ": {"bar": "missed, with an error in a change of 37% (45% among films), against a bar of 15% and 90% for predicting no change", "least_change_taken_as_resolved": "45%"}, "Tauc gap": {"bar": "missed, with an error in a change of 23%, against a bar of 9% and 39% for predicting no change", "least_change_taken_as_resolved": "26%"}, "mean bond length": {"bar": "missed, with an error in a change of 2.7% among films, against a bar of 2% and 22% for predicting no change", "least_change_taken_as_resolved": "4%"}, "mean coordination number": {"bar": "missed, with an error in a change of 13% (15% among films), against a bar of 10% and 69% for predicting no change", "least_change_taken_as_resolved": "17%"}}}, "atoms_in_the_cell": {"Ge": 6, "O": 66, "Si": 21, "Zr": 6}, "density_g_per_cm3": 3.227, "youngs_modulus_gpa": 79.61, "mean_coordination": 4.333, "mean_bond_length_angstrom": 1.748, "formation_energy_ev_per_atom": -2.824, "bulk_modulus_gpa": 49.761, "shear_modulus_gpa": 32.274, "failures": [], "structure_from_the_learned_potential": {"cubic_cell_side_angstrom": 11.118, "positions_angstrom": {"Ge": [[1.103, 10.567, 2.6], [4.504, 2.718, 2.772], [0.984, 0.356, 10.791], [3.001, 8.016, 2.544], [10.486, 0.196, 7.611], [7.542, 8.928, 2.824]], "O": [[2.285, 7.93, 7.22], [3.522, 2.589, 1.377], [7.286, 0.572, 0.72], [6.492, 7.761, 5.489], [9.979, 3.879, 5.491], [0.952, 2.26, 5.146], [7.845, 2.627, 5.062], [0.179, 0.575, 9.232], [4.943, 7.409, 7.363], [3.652, 7.229, 9.512], [9.041, 1.601, 10.11], [4.09, 1.493, 9.644], [9.595, 0.273, 5.632], [9.609, 4.284, 8.79], [0.314, 9.977, 6.944], [8.589, 7.105, 0.319], [8.713, 9.335, 1.603], [5.738, 1.466, 2.781], [6.941, 7.233, 2.458], [4.749, 0.12, 0.751], [10.897, 10.145, 3.662], [4.629, 0.927, 7.138], [6.643, 9.44, 7.583], [0.309, 10.597, 1.035], [4.022, 7.133, 3.633], [4.117, 4.38, 10.272], [5.207, 4.311, 2.809], [9.291, 3.6, 3.046], [4.672, 9.892, 9.651], [6.844, 0.591, 9.139], [7.367, 5.664, 8.635], [6.184, 9.99, 2.58], [2.526, 10.749, 10.691], [5.365, 5.226, 5.635], [10.442, 5.751, 2.038], [4.555, 9.692, 5.966], [8.952, 10.641, 8.07], [10.618, 1.994, 7.345], [2.689, 10.402, 7.766], [0.881, 8.782, 9.186], [9.732, 9.097, 10.322], [6.786, 2.833, 10.674], [10.066, 3.741, 0.426], [1.646, 1.046, 3.01], [3.948, 8.189, 1.099], [1.701, 5.099, 1.024], [1.39, 3.977, 9.365], [6.949, 8.927, 10.751], [8.935, 6.053, 6.786], [5.586, 3.255, 8.2], [1.42, 7.281, 2.422], [2.722, 0.339, 5.355], [8.288, 0.387, 3.739], [0.359, 7.174, 0.028], [3.065, 5.474, 7.687], [2.517, 9.638, 2.995], [6.071, 6.232, 0.058], [10.011, 6.889, 8.981], [7.913, 4.94, 1.448], [3.466, 2.574, 4.187], [7.709, 5.207, 4.609], [8.554, 9.051, 4.265], [1.045, 2.08, 11.092], [3.026, 2.855, 7.658], [7.166, 0.562, 6.422], [0.942, 4.221, 6.86]], "Si": [[4.402, 2.165, 8.163], [8.695, 3.918, 4.516], [3.645, 10.914, 6.55], [10.81, 7.942, 9.907], [0.694, 6.308, 1.355], [2.221, 1.571, 4.431], [3.426, 7.012, 7.95], [9.077, 5.724, 8.353], [8.111, 1.073, 5.234], [6.031, 0.272, 1.712], [5.645, 8.672, 6.55], [7.495, 1.391, 10.442], [7.355, 6.376, 1.03], [8.456, 8.728, 0.109], [0.049, 3.076, 6.188], [4.062, 0.042, 10.403], [9.475, 4.483, 1.702], [9.457, 10.423, 4.239], [2.138, 4.179, 7.933], [1.529, 9.261, 7.783], [7.371, 10.88, 7.843]], "Zr": [[5.993, 4.385, 9.832], [5.004, 8.178, 10.619], [10.533, 2.865, 9.826], [6.958, 6.018, 6.518], [5.559, 5.9, 3.851], [2.53, 3.636, 0.052]]}}, "structure_relaxed_by_dft": {"cubic_cell_side_angstrom": 11.06, "positions_angstrom": {"Ge": [[1.113, 10.535, 2.581], [4.49, 2.698, 2.748], [0.964, 0.324, 10.714], [2.99, 8.004, 2.552], [10.422, 0.192, 7.526], [7.516, 8.847, 2.873]], "O": [[2.283, 7.888, 7.137], [3.525, 2.531, 1.342], [7.29, 0.54, 0.765], [6.433, 7.706, 5.403], [9.886, 3.869, 5.466], [0.923, 2.275, 5.112], [7.763, 2.615, 5.022], [0.193, 0.541, 9.142], [4.926, 7.36, 7.308], [3.611, 7.205, 9.462], [9.004, 1.577, 10.067], [4.065, 1.49, 9.596], [9.56, 0.3, 5.627], [9.527, 4.262, 8.724], [0.308, 9.912, 6.851], [8.555, 7.073, 0.324], [8.691, 9.268, 1.655], [5.714, 1.437, 2.809], [6.908, 7.163, 2.464], [4.758, 0.087, 0.749], [10.88, 10.098, 3.678], [4.614, 0.937, 7.083], [6.615, 9.356, 7.531], [0.281, 10.531, 1.032], [3.977, 7.104, 3.657], [4.081, 4.36, 10.208], [5.197, 4.292, 2.728], [9.238, 3.546, 3.012], [4.651, 9.844, 9.561], [6.801, 0.564, 9.115], [7.304, 5.664, 8.598], [6.156, 9.909, 2.628], [2.518, 10.678, 10.668], [5.321, 5.147, 5.598], [10.378, 5.727, 2.049], [4.525, 9.65, 5.902], [8.911, 10.557, 8.037], [10.555, 2.013, 7.324], [2.672, 10.362, 7.71], [0.888, 8.74, 9.118], [9.708, 9.072, 10.299], [6.721, 2.783, 10.655], [10.053, 3.736, 0.398], [1.626, 1.092, 2.962], [3.953, 8.141, 1.112], [1.718, 5.078, 1.088], [1.372, 3.996, 9.324], [6.926, 8.911, 10.725], [8.873, 6.031, 6.734], [5.568, 3.254, 8.156], [1.389, 7.309, 2.423], [2.694, 0.365, 5.304], [8.259, 0.362, 3.725], [0.378, 7.113, 0.018], [3.066, 5.441, 7.63], [2.554, 9.645, 2.981], [6.037, 6.208, 0.058], [9.95, 6.876, 8.923], [7.873, 4.885, 1.402], [3.437, 2.619, 4.159], [7.648, 5.19, 4.559], [8.547, 8.976, 4.309], [1.036, 2.055, 11.008], [2.985, 2.834, 7.622], [7.121, 0.54, 6.395], [0.917, 4.242, 6.82]], "Si": [[4.378, 2.163, 8.118], [8.625, 3.896, 4.468], [3.622, 10.877, 6.491], [10.767, 7.908, 9.859], [0.693, 6.29, 1.377], [2.195, 1.606, 4.392], [3.408, 6.978, 7.897], [9.012, 5.715, 8.306], [8.049, 1.066, 5.204], [6.018, 0.24, 1.74], [5.609, 8.625, 6.483], [7.461, 1.355, 10.42], [7.323, 6.334, 1.029], [8.434, 8.703, 0.145], [0.027, 3.089, 6.156], [4.047, 0.037, 10.352], [9.438, 4.446, 1.68], [9.438, 10.355, 4.249], [2.117, 4.172, 7.888], [1.519, 9.213, 7.706], [7.331, 10.797, 7.817]], "Zr": [[5.965, 4.357, 9.809], [4.99, 8.146, 10.559], [10.484, 2.836, 9.735], [6.891, 5.974, 6.48], [5.516, 5.862, 3.822], [2.5, 3.614, 0.072]]}}, "run_times": ["melt and quench on the learned potential PET-MAD-S 1.6 (with VASP's single points, to correct its pressure), 6 runs (99 to 102 atoms): 3,534 to 8,291 s each on 4 vCPUs (AMD EPYC, Intel Xeon).", "r²SCAN+rVV10 relaxation in VASP, 6 runs (99 to 102 atoms): 641 to 1,785 s each on 16 vCPUs (AMD EPYC).", "r²SCAN response to a field in VASP, 4 runs (99 to 102 atoms): 2,251 to 2,855 s each on 16 vCPUs (AMD EPYC, Intel Xeon).", "r²SCAN response to a field in VASP (again, by damped steps, as the Born charges had missed their sum rule), 2 runs (99 atoms): 3,187 to 4,908 s each on 16 vCPUs (AMD EPYC).", "r²SCAN+rVV10 force constants in VASP, 4 runs (99 to 102 atoms): 845 to 1,199 s each on 16 vCPUs (AMD EPYC, Intel Xeon).", "r²SCAN+rVV10 elastic constants in VASP, 6 runs (99 to 102 atoms): 1,444 to 4,788 s each on 16 vCPUs (AMD EPYC, Intel Xeon).", "HSE06 levels in VASP, 4 runs (99 to 102 atoms): 233 to 262 s each on 16 vCPUs (AMD EPYC).", "r²SCAN optical spectrum in VASP, 4 runs (99 to 102 atoms): 644 to 992 s each on 16 vCPUs (AMD EPYC)."]}